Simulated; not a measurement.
{"material": "amorphous As₄₆Se₅₄", "nominal_atomic_percent": {"As": 46.0, "Se": 54.0}, "how_its_cells_were_made": "A learned potential (a NEP) cooled 6 melts of about 100 atoms (starting temperature 1200 K) at 0.7 K/ps, under 0.3 GPa, and another, PET-MAD, annealed them. VASP, in r²SCAN+rVV10 without spin, then relaxed each glass's atoms and volume at 0 K. The melts were cooled under a load, which was chosen to bring six trial glasses near their measured densities. So fast a quench leaves more disorder than a real glass has, and the composition may really crystallise or unmix.", "cell": "Number 3 of 6. One cell's values scatter about the glass's.", "atoms_in_the_cell": {"As": 46, "Se": 54}, "structure": {"method": "A learned potential's quench, last relaxed in r²SCAN+rVV10 by our DFT code.", "cubic_cell_side_angstrom": 14.399, "positions_angstrom": {"As": [[13.1, 4.3, 7.88], [0.29, 9.78, 8.98], [10.16, 10.14, 11.78], [7.06, 4.17, 14.36], [13.89, 9.03, 12.1], [3.91, 2.81, 4.91], [10.33, 2.57, 0.71], [14.11, 7.09, 0.68], [9.8, 4.46, 8.03], [4.76, 9.04, 2.1], [6.28, 7.81, 6.39], [0.33, 11.29, 4.87], [7.52, 9.14, 14.02], [4.24, 1.07, 10.89], [4.02, 12.24, 9.77], [5.49, 12.49, 2.94], [12.95, 5.1, 10.27], [6.59, 3.23, 8.05], [10.45, 7.99, 4.5], [6.45, 14.23, 8.0], [8.05, 9.6, 6.76], [3.49, 3.91, 12.89], [1.11, 1.89, 6.75], [9.61, 14.33, 2.53], [4.49, 13.94, 4.79], [5.9, 5.75, 3.1], [9.35, 6.08, 9.88], [2.92, 8.75, 10.71], [14.34, 3.72, 13.8], [4.42, 5.74, 9.36], [10.11, 10.87, 9.37], [8.8, 13.46, 7.48], [12.05, 4.89, 2.93], [5.09, 1.34, 13.28], [2.75, 8.37, 6.74], [13.75, 7.34, 6.19], [13.75, 11.53, 12.03], [8.05, 10.48, 2.39], [1.21, 0.64, 3.77], [13.73, 1.96, 2.65], [14.25, 13.66, 5.39], [0.73, 5.76, 7.58], [8.77, 2.41, 8.98], [11.27, 11.42, 4.03], [9.59, 6.53, 13.26], [2.46, 11.68, 3.6]], "Se": [[5.58, 7.78, 8.67], [5.29, 12.6, 6.67], [11.19, 13.85, 4.29], [9.56, 4.6, 11.79], [8.26, 8.32, 3.45], [4.74, 10.3, 10.99], [7.42, 11.87, 4.23], [9.8, 7.95, 6.84], [13.24, 3.44, 4.51], [1.81, 13.44, 2.07], [10.26, 11.21, 1.85], [8.87, 5.46, 0.91], [6.22, 4.36, 10.17], [12.73, 5.54, 13.83], [0.73, 3.69, 1.67], [10.43, 5.59, 4.59], [12.99, 9.28, 7.38], [7.45, 7.34, 12.43], [12.97, 9.1, 14.34], [10.94, 0.21, 0.53], [5.19, 9.76, 14.2], [8.22, 2.08, 14.02], [0.64, 6.26, 9.93], [13.35, 11.16, 2.9], [1.81, 9.24, 12.79], [2.47, 9.91, 1.95], [1.54, 13.97, 7.12], [9.65, 13.23, 9.71], [6.07, 3.59, 2.11], [2.86, 13.57, 11.46], [3.09, 2.08, 14.39], [11.57, 7.04, 9.9], [6.31, 13.01, 10.07], [4.16, 6.73, 1.69], [4.53, 9.3, 5.44], [2.62, 2.85, 10.9], [6.55, 13.9, 1.32], [2.13, 10.57, 7.59], [1.59, 5.32, 13.15], [7.96, 9.81, 9.16], [1.25, 8.03, 4.89], [5.07, 13.43, 13.86], [7.78, 4.91, 6.77], [8.12, 11.08, 12.65], [13.06, 7.09, 2.86], [11.47, 11.97, 12.62], [13.78, 11.89, 9.62], [9.57, 1.28, 7.0], [4.2, 6.84, 11.52], [3.33, 2.74, 7.27], [5.93, 1.44, 4.87], [9.65, 2.32, 3.02], [14.24, 2.34, 8.72], [4.79, 5.03, 5.17]]}}, "density": {"method": "The volume that VASP's r²SCAN+rVV10 gave after the learned potential's quench.", "known_error": "It was about 4% under the measured density in 32 chalcogenide glasses and films.", "g_per_cm3": 4.29}, "thermal_conductivity": {"method": "Calculated by the harmonic theory of Allen and Feldman, in r²SCAN+rVV10 without spin, by our plane-wave PAW DFT code. That relaxed the cell's atoms again at its volume, to 0.003 eV/Å, and found its force constants by perturbation theory, at 300 eV and Γ. They were interpolated to 4×4×4 wavevectors, with the long-ranged forces of the Born charges. A mode's diffusivity sums its couplings to the others by the heat flux, and we gave that sum's delta function a Gaussian's standard deviation of 0.39 meV, which is four spacings of the lower half of the modes. The modes have Bose–Einstein statistics, and the structure is frozen at every temperature. Anharmonicity, the long free paths of sound waves, any electrons' heat and a film's interfaces are left out.", "known_error": "It usually reads low, and it failed its check on changes. For about 35 chalcogenide glasses and films at room temperature, it gave a median of about 0.75 of the measured value, and 0.6 to 1.15 for eight in ten. Most bulk selenides read about 0.7, as did Ge₂Sb₂Te₅, the best-measured film, while one laboratory's films and two Te-rich glasses mostly read high. It followed the changes among bulk Ge–Ga–Se glasses, but among like tellurides it did worse than assuming none. Other temperatures are unchecked, and many such glasses soften or crystallise below 600 K.", "at_300_k_w_per_m_k": 0.157, "along_x_y_and_z_at_300_k_w_per_m_k": [0.159, 0.173, 0.14], "by_temperature_w_per_m_k": {"100 K": 0.139, "150 K": 0.149, "200 K": 0.153, "250 K": 0.156, "300 K": 0.157, "400 K": 0.159, "500 K": 0.159, "600 K": 0.16}}, "dielectric_response": {"method": "Perturbation theory in r²SCAN+rVV10 by our DFT code, on one shifted k-point, with the ions' part from the harmonic modes at Γ. One soft mode can dominate that part in a cell.", "known_error": "These weren't checked against measurements, and defect levels in a quenched cell's gap can inflate them. In 99 chalcogenide cells the electronic constant was a median 6% above that of a method in VASP, and the static one 9%.", "electronic_dielectric_constant": 7.84, "static_dielectric_constant": 9.69, "mean_born_charges_e": {"As": 1.26, "Se": -1.07}}, "run_times": ["r²SCAN+rVV10 relaxation, perturbation theory with a field and Allen–Feldman sums in our DFT code (100 atoms): 1,196 s on 16 vCPUs (AMD EPYC)."]}